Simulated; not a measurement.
{"formula": "Y2IrPt3Ge4", "space_group": "P-4m2", "property": "Bader charges", "method": {"name": "r²SCAN, with Bader's analysis of the density", "program": "our DFT code", "known_error": "In our tests on over 100 crystals, our DFT code's and VASP's mean charges of an element differed by 0.01 e in the median, and by about 0.3 e at most, in perchlorates, where our DFT code's match a calculation with all the electrons."}, "notes": ["Sites are numbered by element in the order of the structure's list, and are given only where an element's atoms differ by 0.05 e or more.", "A Bader charge is not an oxidation state: in a salt it's usually smaller, and in an alloy it also counts how the atoms share the space.", "Our own script averages the atoms' charges, and gives any maximum of the density on a bond between two like atoms of a non-metal or metalloid to those atoms.", "Electrons between the atoms, as in an electride, count as an atom's unless the density has a maximum there.", "The values leave out spin–orbit coupling."], "values": {"mean_charges_e": {"Y": 1.82, "Ir": -0.88, "Pt": -1.28, "Ge": 0.27}, "charges_of_unlike_sites_e": {"Pt1": -0.93, "Pt2": -1.46, "Ge1": 0.34, "Ge2": 0.33, "Ge3": 0.21}, "mean_basin_volumes_Å3": {"Y": 15.2, "Ir": 20.9, "Pt": 22.9, "Ge": 15.2}}, "structure": {"cell": {"a": 4.107, "c": 10.723}, "sites": [["Y", "2g", 0, 0.5, 0.2425], ["Ir", "1a", 0, 0, 0], ["Pt", "1b", 0.5, 0.5, 0], ["Pt", "2g", 0, 0.5, 0.6393], ["Ge", "1c", 0.5, 0.5, 0.5], ["Ge", "1d", 0, 0, 0.5], ["Ge", "2g", 0, 0.5, 0.8649]], "relaxed_in": "r²SCAN", "starting_structure": "a calculated one from the Alexandria database"}, "ground_state": {"method": "r²SCAN", "program": "our DFT code", "energy_above_hull_meV_per_atom": 14, "magnetic_order": "none"}, "run_times": {"this_property": ["Our DFT code, r²SCAN single point with Bader charges (10 atoms, 486 k-points): 40 s on 4 vCPUs (AMD EPYC)."]}}